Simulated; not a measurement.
{"formula": "C22H36N2O8S2", "space_group": "P-1", "property": "orbital make-up of the electronic states", "method": {"name": "r²SCAN+rVV10, with Löwdin's projections of the states", "program": "our DFT code", "known_error": "In our tests on 61 crystals, our DFT code and VASP agreed within 0.05 eV on a centre and 1 point on a share nine times in ten, but another choice of orbitals often changes a share by 10 to 60% of itself, and typically moves a centre by 0.1 eV, or by 0.3 for an early metal's d and 0.7 for a metal's p."}, "notes": ["Our DFT code projects the states on free atoms' orbitals, made orthogonal by Löwdin's method, and our own script averages over energy, so counts and shares are approximate.", "A shell's centre is the mean energy of the middle 80% of its filled states, over all its element's atoms, and its marks are the means around their 10% and 90% points. Its count includes its share of the bonds, so a formally empty shell has one too.", "Energies are from the valence-band top, and states are counted down to −12 eV. A shell may have gaps between its marks, so its centre is a mean and needn't be a level. Weight in a distant band can pull a mark far out, and the centre too.", "The shares of the highest filled and the lowest empty state are means over any states that are degenerate with them. Those within 0.3 eV can differ, since a flatter band nearby can outweigh that state.", "The rest of the states lies in shells that aren't named, such as most elements' outer s, or in no orbital, as between the atoms.", "The remaining notes are on the crystal's structure and ground state.", "In a crystal of molecules, the gap in r²SCAN+rVV10 was typically 35 to 45% narrower than by G₀W₀ in our tests."], "caution": "Some of these results are doubtful; see the notes after them.", "structure": {"cell": {"a": 5.644, "b": 8.365, "c": 13.565, "alpha": 93.09, "beta": 97.56, "gamma": 106.95}, "sites": [["C", "2i", 0.0257, 0.1677, 0.1037], ["C", "2i", -0.0089, 0.1882, 0.5858], ["C", "2i", 0.0772, 0.0386, 0.0485], ["C", "2i", 0.1437, 0.707, 0.3629], ["C", "2i", 0.1725, 0.2426, 0.1939], ["C", "2i", 0.1635, 0.1268, 0.6595], ["C", "2i", 0.2816, 0.9858, 0.0882], ["C", "2i", 0.2852, 0.4803, 0.9305], ["C", "2i", 0.3744, 0.1887, 0.231], ["C", "2i", 0.4287, 0.0597, 0.1783], ["C", "2i", 0.4612, 0.3758, 0.9216], ["H", "2i", -0.0099, 0.4026, 0.6818], ["H", "2i", 0.0287, 0.3144, 0.4561], ["H", "2i", 0.1283, 0.3405, 0.2363], ["H", "2i", 0.1473, 0.9172, 0.4602], ["H", "2i", 0.0535, 0.0483, 0.7092], ["H", "2i", 0.131, 0.788, 0.9231], ["H", "2i", 0.1323, 0.4145, 0.97], ["H", "2i", 0.259, 0.7837, 0.314], ["H", "2i", 0.2525, 0.2263, 0.4846], ["H", "2i", 0.2668, 0.6632, 0.4165], ["H", "2i", 0.206, 0.5032, 0.8565], ["H", "2i", 0.2656, 0.4006, 0.5527], ["H", "2i", 0.2622, 0.0526, 0.6221], ["H", "2i", 0.3033, 0.2339, 0.7043], ["H", "2i", 0.3289, 0.8866, 0.0482], ["H", "2i", 0.3559, 0.2487, 0.8885], ["H", "2i", 0.3986, 0.5662, 0.1254], ["H", "2i", 0.4126, 0.981, 0.7926], ["O", "2i", 0.1876, 0.7033, 0.658], ["O", "2i", 0.4164, 0.6409, 0.9825], ["O", "2i", 0.4565, 0.1476, 0.4187], ["O", "2i", 0.4944, 0.4307, 0.3734], ["N", "2i", 0.1433, 0.2898, 0.5157], ["S", "2i", 0.4516, 0.727, 0.6502]], "relaxed_in": "r²SCAN+rVV10", "starting_structure": "a measured one from the Crystallography Open Database"}, "values": {"filled_shells": {"C 2p": {"electrons_per_atom": 2.9, "centre_eV": -4.66, "lower_mark_eV": -8.8, "upper_mark_eV": -1.4}, "H 1s": {"electrons_per_atom": 0.6, "centre_eV": -5.32, "lower_mark_eV": -9.4, "upper_mark_eV": -2.6}, "O 2p": {"electrons_per_atom": 4.8, "centre_eV": -3.26, "lower_mark_eV": -7.2, "upper_mark_eV": -0.9}, "N 2p": {"electrons_per_atom": 3.9, "centre_eV": -7.28, "lower_mark_eV": -9.3, "upper_mark_eV": -3.5}, "S 3p": {"electrons_per_atom": 1.5, "centre_eV": -6.74, "lower_mark_eV": -10.5, "upper_mark_eV": -4.3}}, "shares_within_0.3_eV_of_the_valence_band_top_percent": {"C 2p": 55, "O 2p": 38, "H 1s": 6, "the rest": 2}, "shares_within_0.3_eV_of_the_conduction_band_bottom_percent": {"C 2p": 88, "O 2p": 4, "S 3p": 2, "H 1s": 1, "the rest": 5}, "shares_of_the_highest_filled_state_percent": {"C 2p": 64, "O 2p": 29, "H 1s": 5, "the rest": 1}, "shares_of_the_lowest_empty_state_percent": {"C 2p": 88, "O 2p": 4, "S 3p": 1, "H 1s": 1, "the rest": 5}}, "ground_state": {"method": "r²SCAN+rVV10", "program": "our DFT code", "energy_above_hull_meV_per_atom": 142, "magnetic_order": "none"}, "notes_on_the_results": {"notes": ["What a shell has below the lowest energy that is counted, as in the 2s bands of N, O and F, is left out, so its count can be short. That limit may run through a band here, so the marks and centres of S 3p may depend on it.", "The remaining notes are on the crystal's structure and ground state.", "Its volume ends 9% smaller and its cell's c ends 6% shorter than in the measured structure from which it began. The calculation leaves out thermal and zero-point expansion."]}, "run_times": {"this_property": ["Our DFT code, r²SCAN+rVV10 single point with density of states (70 atoms, 60 k-points, 385-point k-mesh for the density of states): 3.0 min on 16 vCPUs (Intel Xeon)."]}}